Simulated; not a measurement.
{"formula": "Na2In2Se3S", "space_group": "C2", "property": "spin–orbit splittings at the band edges", "method": {"name": "r²SCAN with spin–orbit coupling", "program": "dft", "known_error": "In our tests on 11 semiconductors with no atom heavier than tellurium, r²SCAN's split-off energies were typically 5% under the measured ones (in Carrier and Wei, arXiv:cond-mat/0403409), while its gaps are usually too narrow, and its spin splittings have had only one test against measurement (Sakano et al., arXiv:1205.3005)."}, "notes": ["The bands, and so the gap, were made self-consistent with spin–orbit coupling, with no atom moved.", "Coordinates of k are in the reciprocal axes of the conventional cell.", "The remaining notes are on the crystal's structure and ground state.", "The gap in r²SCAN+rVV10 is typically 20 to 30% too narrow, by our tests."], "caution": "Some of these results are doubtful; see the notes after them.", "structure": {"cell": {"a": 11.921, "b": 6.788, "c": 6.721, "beta": 123.3}, "sites": [["Na", "4c", 0.1143, 0, 0.8552], ["In", "4c", 0.1234, 0.5148, 0.3775], ["Se", "2a", 0, 0.2973, 0], ["Se", "4c", 0.2501, 0.2641, 0.7202], ["S", "2b", 0, 0.7199, 0.5]], "relaxed_in": "r²SCAN+rVV10", "starting_structure": "a calculated one from the Open Quantum Materials Database"}, "values": {"r²SCAN_gap_without_the_coupling_eV": 2.06, "r²SCAN_gap_with_the_coupling_eV": 2.03, "valence_top_at": "near k = (0.01, 0.02, −0.01)", "conduction_bottom_at": "Γ", "valence_spin_splitting_meV": 5, "valence_spin_splitting_coefficient_α_eV_Å": 0.14, "conduction_spin_splitting_meV": 0, "conduction_spin_splitting_coefficient_α_eV_Å": 0.09}, "measured": ["Measured on NaInS0.5Se1.5 (alloy, R-3m): band gap 2.48 eV (optical reflectance)."], "ground_state": {"method": "r²SCAN+rVV10", "program": "dft", "energy_above_hull_meV_per_atom": 49, "magnetic_order": "none"}, "notes_on_the_results": {"notes": ["Without the coupling, the valence edge at Γ has three levels within 466 meV. With it, the second pair of levels there lies 385 meV lower than the first, and the third 627 meV lower. The closest fit to one threefold level has a split-off energy of 307 meV. That doesn't count as a value, since levels so far apart may be unrelated, and fit by chance.", "Without the coupling, the conduction edge isn't a threefold level that lies clear of the other bands, so it gets no split-off energy.", "Spins at the valence edge: the band's two branches lie 5.5 meV apart. The edge lies 0.020 Å⁻¹ from Γ, where time reversal makes them meet, and 1.2 meV higher than the band there. Near Γ they part by 2αk, with a linear coefficient α of 0.14 eV Å across [3 0 −1] and next to nothing along it. The spins mix Rashba's pattern with Dresselhaus's. Their component along any one axis makes up at most 52% of their squared length, with each direction of k weighted by its splitting squared. Rashba's pattern makes up 16% of the spins' squared length, with the same weights.", "Spins at the conduction edge: the band's two branches lie within 1 meV of each other. Near Γ they part by 2αk, with a linear coefficient α of 0.09 eV Å roughly along [1 0 1], 0.07 roughly along [0 0 1], and next to nothing at right angles to both. The spins circle round the point at right angles to k, in Rashba's pattern. Their component along any one axis makes up at most 63% of their squared length, with each direction of k weighted by its splitting squared. Rashba's pattern makes up 98% of the spins' squared length, with the same weights."]}, "run_times": {"this_property": ["r²SCAN single point, 2 runs (8 atoms): 7 s (48 k-points) and 17 s (180 k-points) on 4 vCPUs (AMD EPYC).", "r²SCAN single point with band energies, 2 runs (8 atoms, 48 k-points): 14 s (bands at 68 k-points) and 17 s (bands at 5 k-points) on 4 vCPUs.", "r²SCAN+SOC single point with band energies (8 atoms, 48 k-points, with a search for the band edges over many further k-points): 18 s on 16 vCPUs (AMD EPYC).", "Together these used 8.5 vCPU-minutes."]}}